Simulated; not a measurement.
{"material": "amorphous Al₁O₁.₂₉N₀.₁₄ on Si₃Ge", "family": "amorphous insulators on silicon, germanium and other cubic channels", "design": {"channel": "Si3Ge", "host": "Al", "guest": "Al", "share": 0.1, "nitrogen": 0.1}, "what": "one periodic stack of amorphous Al₁O₁.₂₉N₀.₁₄ and Si₃Ge(001), with two interfaces", "formula": "Al58Ge24N10O88Si64", "method": "A stack is periodic, with two abrupt interfaces on Si₃Ge(001), and has no native oxide, interlayer, hydrogen or fixed charge. The insulator has just enough extra anions to take the electrons of the faces' cut bonds. The channel is an unstrained, ordered cell of eight atoms, and not a random alloy. The insulator was melted and quenched between the faces by the learned potential PET-MAD, with every mass set to 25 u, under restraints that keep the channel whole, its back bonds free of anions, the anions apart and the film unpolarised. Then r²SCAN relaxed it for up to about eight steps at one k-point, with the channel's inner planes held, and lined up the two sides by the potentials at their atoms. The insulator's edges are medians over 6 cells of the glass alone, which PET-MAD quenched and r²SCAN relaxed. They are from PBE0 with 1/ε∞ of exact exchange, in one snapshot of PET-MAD's zero-point and 300 K vibrations. The channel's edges are HSE06's at r²SCAN's lattice, with the valence edge raised as spin–orbit coupling raises r²SCAN's. The code is our DFT code, but for the channel's lattice and spin–orbit shift and the glass's ε∞, which are VASP's.", "check_against_measurements": {"summary": "This method failed its check, against internal photoemission from one group on 12 channels and photoemission from seven groups on silicon. Between channels, a change in the insulator's conduction edge over the channel's valence edge was 0.68 eV off (root mean square), where 0.5 was allowed and predicting no change gives 0.70. A change of insulator was 0.69 eV off for electrons, against 0.64, and 0.87 for holes, against 0.92. Without silica, both were about twice as far off as predicting no change. Against internal photoemission, the conduction edges of insulators other than silica lay 0.5 eV too low on silicon, on average, and 0.5 eV too high on germanium. Barriers for holes were 0.7 eV too high on average, and Al₂O₃'s and HfO₂'s on silicon 0.9 to 2.3 eV too high. Nine of the alloy channels weren't compared, SiGe among them. The channel's gap, which the barrier for electrons subtracts, is unchecked, as are the density, the permittivity and the bonds.", "properties": {}}, "caveats": ["The potential feels no long-range field, and it sets where the ions near the interface end up, and so the interface's dipole. Melting eight pairs again in r²SCAN moved their mean barriers by up to 0.7 eV, and the standard errors leave that out.", "A stack has a gap if r²SCAN gives it over 0.3 eV at its one k-point. The others are averaged in, and the mean is unsound if they are the majority.", "By our own rule, a cell is partly crystallised if its cations' strongest Bragg peak is over half a perfect crystal's. Glassy ones have 0.15 to 0.4 of it, and some lie between.", "The hybrid's gaps of these glasses can miss those of real films by about 2 eV either way. Silica's is 9.9 eV against a measured 8.9 (Afanas'ev and Stesmans, 2000)."], "against_photoemission": "This very pair wasn't compared. In the check's Al₂O₃ on Si, the insulator's conduction edge over the channel's valence edge is 1.37 eV below the median of 4 series of measurements (whose values span 0.6 eV), and the barrier for holes is 1.87 eV above the median of 6 series of measurements (whose values span 1.0 eV). Nitrogen moves the valence edge, and this design may miss by another amount.", "this_stack": {"electron_barrier_ev": null, "hole_barrier_ev": null, "r2scan_gap_at_one_k_point_ev": 1.203}, "mean_of_all_stacks": {"electron_barrier_ev": null, "hole_barrier_ev": null, "percent_with_a_gap": 80.0}, "partly_crystallised": false, "strongest_bragg_peak_of_the_cations": 0.158, "mean_atom_of_the_channel_faces": {"bonds_to_insulator_anions": 2.062, "bonds_to_insulator_cations": 0.125, "bonds_along_the_face": 0.0, "share_with_under_four_bonds": 0.0}, "largest_force_left_ev_angstrom": 0.064, "quench_ps": 14.1, "structure_from_learned_potential": {"lattice_angstrom": [[10.99, 0.0, 0.0], [0.0, 10.99, 0.0], [0.0, 0.0, 31.251]], "sites_fractional": [["Si", 0.0275, 0.0235, 0.4401], ["Si", 0.2447, 0.2135, 0.4422], ["Si", 0.0235, 0.5142, 0.4406], ["Si", 0.2314, 0.7267, 0.4352], ["Si", 0.5147, 0.0123, 0.4496], ["Si", 0.7907, 0.2731, 0.4378], ["Si", 0.5222, 0.5176, 0.4386], ["Si", 0.7446, 0.7214, 0.4337], ["Ge", 0.1368, 0.3669, 0.4006], ["Si", 0.3832, 0.1126, 0.3978], ["Ge", 0.1248, 0.8754, 0.3958], ["Si", 0.3841, 0.6284, 0.3954], ["Ge", 0.6288, 0.3683, 0.3979], ["Si", 0.8888, 0.1277, 0.3957], ["Ge", 0.624, 0.8767, 0.401], ["Si", 0.8885, 0.619, 0.3933], ["Si", 0.0062, 0.2551, 0.3521], ["Ge", 0.2536, 0.9991, 0.3514], ["Si", 0.0007, 0.7533, 0.3507], ["Ge", 0.2551, 0.4984, 0.3531], ["Si", 0.4987, 0.2462, 0.3534], ["Ge", 0.7532, 0.0015, 0.3539], ["Si", 0.5037, 0.7545, 0.3522], ["Ge", 0.7511, 0.4983, 0.3512], ["Si", 0.1236, 0.1264, 0.3077], ["Si", 0.3764, 0.3736, 0.3077], ["Si", 0.1236, 0.6264, 0.3077], ["Si", 0.3764, 0.8736, 0.3077], ["Si", 0.6236, 0.1264, 0.3077], ["Si", 0.8764, 0.3736, 0.3077], ["Si", 0.6236, 0.6264, 0.3077], ["Si", 0.8764, 0.8736, 0.3077], ["Si", 0.9986, 0.0014, 0.2647], ["Si", 0.2514, 0.2486, 0.2647], ["Si", 0.9986, 0.5014, 0.2647], ["Si", 0.2514, 0.7486, 0.2647], ["Si", 0.4986, 0.0014, 0.2647], ["Si", 0.7514, 0.2486, 0.2647], ["Si", 0.4986, 0.5014, 0.2647], ["Si", 0.7514, 0.7486, 0.2647], ["Ge", 0.1236, 0.3736, 0.2208], ["Si", 0.3764, 0.1264, 0.2208], ["Ge", 0.1236, 0.8736, 0.2208], ["Si", 0.3764, 0.6264, 0.2208], ["Ge", 0.6236, 0.3736, 0.2208], ["Si", 0.8764, 0.1264, 0.2208], ["Ge", 0.6236, 0.8736, 0.2208], ["Si", 0.8764, 0.6264, 0.2208], ["Si", 0.9986, 0.2486, 0.1758], ["Ge", 0.2514, 0.0014, 0.1758], ["Si", 0.9986, 0.7486, 0.1758], ["Ge", 0.2514, 0.5014, 0.1758], ["Si", 0.4986, 0.2486, 0.1758], ["Ge", 0.7514, 0.0014, 0.1758], ["Si", 0.4986, 0.7486, 0.1758], ["Ge", 0.7514, 0.5014, 0.1758], ["Si", 0.1236, 0.1264, 0.1319], ["Si", 0.3764, 0.3736, 0.1319], ["Si", 0.1236, 0.6264, 0.1319], ["Si", 0.3764, 0.8736, 0.1319], ["Si", 0.6236, 0.1264, 0.1319], ["Si", 0.8764, 0.3736, 0.1319], ["Si", 0.6236, 0.6264, 0.1319], ["Si", 0.8764, 0.8736, 0.1319], ["Si", 0.9986, 0.9994, 0.0914], ["Si", 0.2572, 0.2515, 0.0873], ["Si", 0.0015, 0.5027, 0.0866], ["Si", 0.2465, 0.752, 0.0889], ["Si", 0.494, 0.0092, 0.0881], ["Si", 0.75, 0.2501, 0.0893], ["Si", 0.4988, 0.5003, 0.0899], ["Si", 0.7547, 0.7468, 0.0889], ["Ge", 0.1392, 0.3855, 0.0434], ["Si", 0.3818, 0.1358, 0.0391], ["Ge", 0.1133, 0.8723, 0.0455], ["Si", 0.3757, 0.6286, 0.0484], ["Ge", 0.6194, 0.3691, 0.0451], ["Si", 0.8843, 0.131, 0.0496], ["Ge", 0.63, 0.8852, 0.0498], ["Si", 0.8832, 0.6312, 0.0414], ["Si", 0.0234, 0.2389, 0.008], ["Ge", 0.2198, 0.0238, 0.0043], ["Si", 0.974, 0.7794, 0.9951], ["Ge", 0.2799, 0.5045, 0.9938], ["Si", 0.4871, 0.2832, 0.9926], ["Ge", 0.7704, 0.997, 0.0047], ["Si", 0.5186, 0.7419, 0.0123], ["Ge", 0.7333, 0.5117, 0.0011], ["O", 0.1938, 0.6016, 0.5476], ["O", 0.5709, 0.4696, 0.6838], ["O", 0.1323, 0.6195, 0.4434], ["O", 0.7864, 0.6113, 0.6628], ["Al", 0.2267, 0.0029, 0.71], ["Al", 0.6617, 0.3646, 0.9104], ["O", 0.979, 0.9366, 0.7781], ["O", 0.0366, 0.8371, 0.6121], ["O", 0.0809, 0.9017, 0.8781], ["O", 0.1541, 0.6712, 0.6575], ["O", 0.3358, 0.463, 0.6731], ["N", 0.4682, 0.7548, 0.764], ["Al", 0.058, 0.0783, 0.8636], ["O", 0.4693, 0.0226, 0.9283], ["O", 0.1112, 0.1369, 0.9855], ["O", 0.449, 0.2559, 0.6238], ["O", 0.892, 0.3845, 0.4469], ["N", 0.9952, 0.5129, 0.6954], ["Al", 0.1209, 0.1504, 0.6465], ["O", 0.6136, 0.1148, 0.4646], ["O", 0.9102, 0.1901, 0.7348], ["Al", 0.2358, 0.9003, 0.8646], ["O", 0.1342, 0.454, 0.6107], ["O", 0.7943, 0.3497, 0.6905], ["Al", 0.5972, 0.1054, 0.9275], ["O", 0.3954, 0.5846, 0.6018], ["Al", 0.6805, 0.9976, 0.6713], ["O", 0.4747, 0.469, 0.4841], ["N", 0.9819, 0.6612, 0.7662], ["O", 0.3641, 0.5815, 0.8364], ["Al", 0.0548, 0.5501, 0.8595], ["Al", 0.5898, 0.0605, 0.8257], ["O", 0.7727, 0.4979, 0.5259], ["O", 0.509, 0.5179, 0.766], ["Al", 0.0362, 0.757, 0.8957], ["O", 0.687, 0.7517, 0.9079], ["Al", 0.3742, 0.6123, 0.7802], ["Al", 0.4915, 0.7224, 0.5834], ["N", 0.7253, 0.3704, 0.6105], ["O", 0.8272, 0.8641, 0.5561], ["N", 0.6158, 0.4127, 0.8575], ["O", 0.4591, 0.2626, 0.7193], ["Al", 0.9135, 0.841, 0.5094], ["O", 0.85, 0.3078, 0.827], ["Al", 0.7011, 0.9405, 0.5819], ["O", 0.7645, 0.554, 0.7937], ["Al", 0.5177, 0.5429, 0.8537], ["Al", 0.885, 0.6451, 0.7123], ["O", 0.2246, 0.0631, 0.855], ["O", 0.672, 0.3221, 0.7653], ["Al", 0.449, 0.8794, 0.8013], ["Al", 0.7908, 0.1705, 0.8561], ["Al", 0.2216, 0.7549, 0.5311], ["O", 0.7987, 0.7388, 0.4847], ["Al", 0.3172, 0.6396, 0.8959], ["O", 0.388, 0.9834, 0.7097], ["N", 0.7624, 0.8801, 0.6359], ["Al", 0.3679, 0.3009, 0.673], ["O", 0.9415, 0.6659, 0.8604], ["O", 0.4628, 0.952, 0.4922], ["Al", 0.8899, 0.7947, 0.605], ["Al", 0.7172, 0.4664, 0.661], ["O", 0.6209, 0.6406, 0.9945], ["O", 0.2372, 0.5727, 0.7496], ["O", 0.1339, 0.1188, 0.4575], ["Al", 0.7551, 0.1788, 0.7534], ["Al", 0.7252, 0.4066, 0.8137], ["O", 0.9451, 0.3228, 0.9757], ["Al", 0.4235, 0.3461, 0.5133], ["Al", 0.9413, 0.3119, 0.9213], ["O", 0.7177, 0.0584, 0.9579], ["O", 0.9981, 0.5128, 0.4956], ["O", 0.3453, 0.8083, 0.5618], ["Al", 0.8099, 0.2525, 0.6439], ["Al", 0.0395, 0.5661, 0.6401], ["O", 0.5806, 0.6641, 0.5433], ["O", 0.5728, 0.6795, 0.6342], ["O", 0.6404, 0.6145, 0.4538], ["O", 0.0181, 0.7311, 0.9496], ["O", 0.326, 0.3658, 0.5587], ["Al", 0.3276, 0.2154, 0.5845], ["O", 0.4787, 0.7795, 0.9641], ["Al", 0.9602, 0.3436, 0.7008], ["Al", 0.0096, 0.3221, 0.8421], ["O", 0.386, 0.6899, 0.686], ["O", 0.793, 0.2709, 0.9062], ["Al", 0.428, 0.9442, 0.547], ["Al", 0.0572, 0.1892, 0.7609], ["O", 0.6792, 0.0962, 0.562], ["Al", 0.0889, 0.8316, 0.6641], ["Al", 0.8545, 0.9641, 0.8107], ["Al", 0.6551, 0.1747, 0.5137], ["O", 0.3874, 0.3847, 0.9813], ["O", 0.2473, 0.1992, 0.6761], ["O", 0.5845, 0.8729, 0.6878], ["O", 0.6927, 0.1403, 0.6402], ["Al", 0.0773, 0.5099, 0.7567], ["O", 0.9497, 0.9649, 0.4789], ["O", 0.0715, 0.458, 0.8138], ["O", 0.3267, 0.2595, 0.4816], ["O", 0.9414, 0.3598, 0.5578], ["O", 0.5512, 0.2751, 0.5399], ["O", 0.1719, 0.8495, 0.7198], ["O", 0.1664, 0.2053, 0.5944], ["Al", 0.6851, 0.7483, 0.6685], ["O", 0.034, 0.2152, 0.8918], ["O", 0.1602, 0.6578, 0.8771], ["N", 0.4521, 0.0614, 0.7902], ["O", 0.552, 0.8851, 0.578], ["O", 0.6476, 0.0917, 0.7188], ["O", 0.5948, 0.6672, 0.8287], ["N", 0.9803, 0.251, 0.6462], ["N", 0.9315, 0.6063, 0.5914], ["O", 0.2544, 0.9354, 0.96], ["Al", 0.8707, 0.6724, 0.8093], ["Al", 0.488, 0.1024, 0.7342], ["O", 0.0792, 0.3408, 0.7416], ["Al", 0.4473, 0.8236, 0.7106], ["O", 0.3761, 0.0819, 0.5645], ["O", 0.6349, 0.1328, 0.8735], ["O", 0.0603, 0.1882, 0.8156], ["Al", 0.883, 0.3919, 0.5043], ["O", 0.2906, 0.8876, 0.8113], ["O", 0.3364, 0.8079, 0.8939], ["O", 0.1932, 0.0928, 0.7559], ["Al", 0.6035, 0.2341, 0.5969], ["Al", 0.6891, 0.626, 0.5096], ["Al", 0.2713, 0.5029, 0.5826], ["O", 0.2736, 0.781, 0.4801], ["O", 0.873, 0.8826, 0.9867], ["O", 0.696, 0.4958, 0.9435], ["O", 0.4781, 0.5942, 0.906], ["O", 0.0484, 0.762, 0.5234], ["O", 0.7907, 0.8144, 0.8207], ["N", 0.7394, 0.0856, 0.8012], ["Al", 0.6223, 0.6506, 0.7711], ["Al", 0.0305, 0.8157, 0.7475], ["O", 0.2604, 0.575, 0.9452], ["O", 0.1271, 0.0013, 0.6652], ["O", 0.5618, 0.9055, 0.8408], ["Al", 0.6638, 0.7882, 0.8559], ["Al", 0.602, 0.6497, 0.9359], ["Al", 0.2545, 0.5983, 0.6934], ["Al", 0.2836, 0.0551, 0.8023], ["Al", 0.826, 0.4731, 0.5793], ["Al", 0.0322, 0.6085, 0.5415], ["O", 0.9554, 0.7892, 0.6956], ["O", 0.721, 0.7004, 0.7283], ["O", 0.8979, 0.0441, 0.8589], ["O", 0.5655, 0.2618, 0.947], ["Al", 0.393, 0.8934, 0.9384], ["O", 0.9931, 0.4317, 0.8886], ["Al", 0.0514, 0.3201, 0.5968], ["Al", 0.4629, 0.5723, 0.6544], ["Al", 0.5535, 0.3904, 0.7347], ["O", 0.7821, 0.257, 0.4928]]}, "structure_after_r2scan": {"lattice_angstrom": [[10.99, 0.0, 0.0], [0.0, 10.99, 0.0], [0.0, 0.0, 31.251]], "sites_fractional": [["Si", 0.0208, 0.0222, 0.4393], ["Si", 0.238, 0.2113, 0.4407], ["Si", 0.0179, 0.5137, 0.4399], ["Si", 0.2256, 0.725, 0.435], ["Si", 0.5082, 0.0086, 0.4479], ["Si", 0.783, 0.2714, 0.4362], ["Si", 0.5156, 0.5154, 0.4375], ["Si", 0.7387, 0.7187, 0.4329], ["Ge", 0.1313, 0.366, 0.4006], ["Si", 0.3776, 0.1108, 0.3974], ["Ge", 0.1207, 0.8741, 0.3957], ["Si", 0.3793, 0.6284, 0.3953], ["Ge", 0.6221, 0.3665, 0.3972], ["Si", 0.8836, 0.1263, 0.3951], ["Ge", 0.6216, 0.8751, 0.4006], ["Si", 0.8841, 0.6181, 0.3933], ["Si", 0.0034, 0.2533, 0.3516], ["Ge", 0.2504, 0.9971, 0.3507], ["Si", 0.9982, 0.7512, 0.3504], ["Ge", 0.2522, 0.497, 0.3527], ["Si", 0.4951, 0.243, 0.3526], ["Ge", 0.751, 0.9999, 0.3531], ["Si", 0.5013, 0.7523, 0.3518], ["Ge", 0.7484, 0.4965, 0.3509], ["Si", 0.1236, 0.1264, 0.3077], ["Si", 0.3764, 0.3736, 0.3077], ["Si", 0.1236, 0.6264, 0.3077], ["Si", 0.3764, 0.8736, 0.3077], ["Si", 0.6236, 0.1264, 0.3077], ["Si", 0.8764, 0.3736, 0.3077], ["Si", 0.6236, 0.6264, 0.3077], ["Si", 0.8764, 0.8736, 0.3077], ["Si", 0.9986, 0.0014, 0.2647], ["Si", 0.2514, 0.2486, 0.2647], ["Si", 0.9986, 0.5014, 0.2647], ["Si", 0.2514, 0.7486, 0.2647], ["Si", 0.4986, 0.0014, 0.2647], ["Si", 0.7514, 0.2486, 0.2647], ["Si", 0.4986, 0.5014, 0.2647], ["Si", 0.7514, 0.7486, 0.2647], ["Ge", 0.1236, 0.3736, 0.2208], ["Si", 0.3764, 0.1264, 0.2208], ["Ge", 0.1236, 0.8736, 0.2208], ["Si", 0.3764, 0.6264, 0.2208], ["Ge", 0.6236, 0.3736, 0.2208], ["Si", 0.8764, 0.1264, 0.2208], ["Ge", 0.6236, 0.8736, 0.2208], ["Si", 0.8764, 0.6264, 0.2208], ["Si", 0.9986, 0.2486, 0.1758], ["Ge", 0.2514, 0.0014, 0.1758], ["Si", 0.9986, 0.7486, 0.1758], ["Ge", 0.2514, 0.5014, 0.1758], ["Si", 0.4986, 0.2486, 0.1758], ["Ge", 0.7514, 0.0014, 0.1758], ["Si", 0.4986, 0.7486, 0.1758], ["Ge", 0.7514, 0.5014, 0.1758], ["Si", 0.1236, 0.1264, 0.1319], ["Si", 0.3764, 0.3736, 0.1319], ["Si", 0.1236, 0.6264, 0.1319], ["Si", 0.3764, 0.8736, 0.1319], ["Si", 0.6236, 0.1264, 0.1319], ["Si", 0.8764, 0.3736, 0.1319], ["Si", 0.6236, 0.6264, 0.1319], ["Si", 0.8764, 0.8736, 0.1319], ["Si", 0.998, 0.9985, 0.0909], ["Si", 0.2554, 0.2531, 0.0871], ["Si", 0.0, 0.5033, 0.0865], ["Si", 0.2446, 0.753, 0.0889], ["Si", 0.4933, 0.0092, 0.0879], ["Si", 0.7495, 0.2499, 0.0894], ["Si", 0.4985, 0.5, 0.0897], ["Si", 0.7521, 0.748, 0.0885], ["Ge", 0.1347, 0.3852, 0.0429], ["Si", 0.3784, 0.1345, 0.0385], ["Ge", 0.1117, 0.871, 0.0441], ["Si", 0.3727, 0.6281, 0.0486], ["Ge", 0.6178, 0.3673, 0.0445], ["Si", 0.8814, 0.1299, 0.0493], ["Ge", 0.6266, 0.8853, 0.0486], ["Si", 0.8792, 0.6305, 0.0407], ["Si", 0.019, 0.2382, 0.0075], ["Ge", 0.2156, 0.0244, 0.003], ["Si", 0.968, 0.7783, 0.9949], ["Ge", 0.2764, 0.5036, 0.9946], ["Si", 0.4816, 0.2835, 0.9932], ["Ge", 0.768, 0.9972, 0.0042], ["Si", 0.5128, 0.742, 0.0119], ["Ge", 0.7257, 0.5132, 0.001], ["O", 0.1815, 0.5988, 0.5468], ["O", 0.5555, 0.4632, 0.6822], ["O", 0.127, 0.6176, 0.4437], ["O", 0.7722, 0.6061, 0.6614], ["Al", 0.2114, 0.0006, 0.708], ["Al", 0.6502, 0.3615, 0.9101], ["O", 0.9611, 0.9326, 0.7761], ["O", 0.0219, 0.8305, 0.6113], ["O", 0.0661, 0.8958, 0.8768], ["O", 0.1401, 0.666, 0.6564], ["O", 0.32, 0.4564, 0.6713], ["N", 0.4522, 0.7494, 0.7632], ["Al", 0.0428, 0.0729, 0.8624], ["O", 0.463, 0.0167, 0.9289], ["O", 0.1077, 0.1381, 0.9847], ["O", 0.4339, 0.2507, 0.6223], ["O", 0.884, 0.3825, 0.4455], ["N", 0.9812, 0.5082, 0.6942], ["Al", 0.1062, 0.1455, 0.6449], ["O", 0.6036, 0.1145, 0.463], ["O", 0.8934, 0.1834, 0.7332], ["Al", 0.2214, 0.8962, 0.8642], ["O", 0.12, 0.4502, 0.6091], ["O", 0.7806, 0.3458, 0.6887], ["Al", 0.5892, 0.1019, 0.9279], ["O", 0.3819, 0.5805, 0.6004], ["Al", 0.6644, 0.9917, 0.67], ["O", 0.4682, 0.4672, 0.4832], ["N", 0.9669, 0.6562, 0.7648], ["O", 0.3503, 0.574, 0.8355], ["Al", 0.0421, 0.5447, 0.8585], ["Al", 0.5735, 0.056, 0.8254], ["O", 0.7613, 0.4951, 0.5241], ["O", 0.4935, 0.5126, 0.7641], ["Al", 0.0223, 0.7514, 0.8951], ["O", 0.6742, 0.7472, 0.9064], ["Al", 0.3592, 0.606, 0.7795], ["Al", 0.4789, 0.7191, 0.5826], ["N", 0.7103, 0.366, 0.6091], ["O", 0.8156, 0.861, 0.5552], ["N", 0.602, 0.4081, 0.857], ["O", 0.4442, 0.2568, 0.7179], ["Al", 0.9037, 0.8406, 0.5088], ["O", 0.8345, 0.3023, 0.8255], ["Al", 0.6888, 0.9374, 0.5807], ["O", 0.7493, 0.5485, 0.7924], ["Al", 0.5034, 0.5382, 0.8536], ["Al", 0.8704, 0.6395, 0.7112], ["O", 0.2092, 0.0584, 0.8539], ["O", 0.6566, 0.3169, 0.764], ["Al", 0.4323, 0.8739, 0.8006], ["Al", 0.7761, 0.1657, 0.8552], ["Al", 0.2092, 0.7522, 0.5306], ["O", 0.7893, 0.7377, 0.4842], ["Al", 0.3037, 0.6356, 0.8963], ["O", 0.3724, 0.978, 0.7085], ["N", 0.7478, 0.8759, 0.6349], ["Al", 0.3525, 0.2944, 0.6717], ["O", 0.9286, 0.6606, 0.8591], ["O", 0.4572, 0.947, 0.4907], ["Al", 0.8748, 0.7902, 0.6043], ["Al", 0.7023, 0.462, 0.6597], ["O", 0.6148, 0.6415, 0.9933], ["O", 0.2227, 0.5663, 0.7484], ["O", 0.1272, 0.1175, 0.4565], ["Al", 0.7392, 0.1726, 0.7525], ["Al", 0.7097, 0.4012, 0.8127], ["O", 0.939, 0.3193, 0.9747], ["Al", 0.414, 0.3447, 0.5123], ["Al", 0.9294, 0.307, 0.9207], ["O", 0.7127, 0.0581, 0.9574], ["O", 0.9892, 0.5094, 0.4946], ["O", 0.3338, 0.8047, 0.5612], ["Al", 0.7952, 0.2472, 0.6425], ["Al", 0.0248, 0.5621, 0.639], ["O", 0.5709, 0.6613, 0.5429], ["O", 0.5584, 0.6742, 0.6333], ["O", 0.6339, 0.6124, 0.4526], ["O", 0.0088, 0.727, 0.9492], ["O", 0.3141, 0.3626, 0.5574], ["Al", 0.3142, 0.2107, 0.5821], ["O", 0.4658, 0.7756, 0.964], ["Al", 0.9456, 0.3392, 0.6993], ["Al", 0.9943, 0.3169, 0.841], ["O", 0.3716, 0.6832, 0.685], ["O", 0.7808, 0.2671, 0.9051], ["Al", 0.4174, 0.9398, 0.5451], ["Al", 0.0397, 0.1828, 0.7596], ["O", 0.6702, 0.091, 0.5599], ["Al", 0.0741, 0.8265, 0.6633], ["Al", 0.8379, 0.9589, 0.8095], ["Al", 0.6453, 0.1715, 0.5124], ["O", 0.384, 0.3857, 0.9805], ["O", 0.2331, 0.1903, 0.6753], ["O", 0.5682, 0.8672, 0.6865], ["O", 0.6768, 0.1355, 0.6386], ["Al", 0.0614, 0.505, 0.7555], ["O", 0.9426, 0.9636, 0.4782], ["O", 0.0561, 0.4529, 0.8125], ["O", 0.3173, 0.2592, 0.4806], ["O", 0.9276, 0.3557, 0.5564], ["O", 0.5405, 0.2715, 0.5391], ["O", 0.1557, 0.8461, 0.7182], ["O", 0.1535, 0.202, 0.5931], ["Al", 0.6702, 0.7437, 0.6675], ["O", 0.0193, 0.2095, 0.8906], ["O", 0.1471, 0.652, 0.8768], ["N", 0.4358, 0.0562, 0.7894], ["O", 0.5397, 0.8817, 0.5772], ["O", 0.6316, 0.0854, 0.7175], ["O", 0.5795, 0.6616, 0.8276], ["N", 0.9658, 0.2467, 0.6445], ["N", 0.9174, 0.6016, 0.5902], ["O", 0.2434, 0.937, 0.9576], ["Al", 0.8559, 0.6667, 0.8082], ["Al", 0.4722, 0.0963, 0.7332], ["O", 0.0625, 0.3346, 0.7403], ["Al", 0.4312, 0.8175, 0.7096], ["O", 0.3624, 0.0772, 0.562], ["O", 0.6217, 0.1272, 0.8731], ["O", 0.0446, 0.1832, 0.8143], ["Al", 0.8722, 0.3896, 0.5026], ["O", 0.2742, 0.8829, 0.8105], ["O", 0.324, 0.8043, 0.893], ["O", 0.1766, 0.0871, 0.7547], ["Al", 0.5891, 0.2327, 0.5958], ["Al", 0.6788, 0.6246, 0.5089], ["Al", 0.2579, 0.4986, 0.5814], ["O", 0.2637, 0.7806, 0.4804], ["O", 0.8706, 0.8842, 0.9852], ["O", 0.6854, 0.4929, 0.9433], ["O", 0.4652, 0.5911, 0.9056], ["O", 0.0371, 0.7594, 0.5228], ["O", 0.7749, 0.8085, 0.8191], ["N", 0.7223, 0.08, 0.8003], ["Al", 0.6062, 0.6456, 0.7701], ["Al", 0.0145, 0.8111, 0.7462], ["O", 0.2492, 0.5698, 0.9453], ["O", 0.1108, 0.9964, 0.6633], ["O", 0.546, 0.9002, 0.8397], ["Al", 0.6483, 0.7833, 0.8546], ["Al", 0.5907, 0.6454, 0.9352], ["Al", 0.2397, 0.5918, 0.6923], ["Al", 0.2669, 0.0499, 0.801], ["Al", 0.8114, 0.4682, 0.5777], ["Al", 0.0203, 0.6058, 0.5407], ["O", 0.9401, 0.7838, 0.6944], ["O", 0.704, 0.6942, 0.7268], ["O", 0.8829, 0.0387, 0.8574], ["O", 0.5568, 0.2582, 0.947], ["Al", 0.3821, 0.8897, 0.9376], ["O", 0.9802, 0.4262, 0.8873], ["Al", 0.0377, 0.3159, 0.5953], ["Al", 0.4481, 0.5668, 0.653], ["Al", 0.5382, 0.3846, 0.7334], ["O", 0.7716, 0.2552, 0.4911]]}, "definitions": "The barrier for holes is the channel's valence edge less the insulator's, and that for electrons is the insulator's conduction edge less the channel's. By our own rule, the glass's valence edge passes over one filled level for every 20 anions, which in oxides usually puts it 0.2 to 0.7 eV under the highest, and with nitrogen can put it further. Its conduction edge passes over up to as many empty levels that are spread over fewer than ten atoms.", "notes_on_the_results": {"why_null": "On silicon, melts by this potential put the conduction edges of Al₂O₃, AlN and ZrO₂ 0.9 to 1.7 eV below those from internal photoemission. Si₃Ge wasn't compared, but its faces are mostly silicon, so its barriers are left null too where the cations are mostly Al or mostly Zr."}, "run_times": ["r²SCAN and HSE06 on the channel's crystal in our DFT code (8 atoms): 120 s on 16 vCPUs (Intel Xeon).", "melt, quench and vibrations of the glass with PET-MAD, 6 runs (124 atoms): 1,336 to 3,092 s each on 4 vCPUs (AMD EPYC, Intel Xeon).", "r²SCAN relaxation of the glass in our DFT code, 6 runs (124 atoms): 96 to 401 s each on 16 vCPUs (AMD EPYC, Intel Xeon).", "levels of the glass in our DFT code, once with HSE06 and twice with dielectric-dependent PBE0, 6 runs (124 atoms): 102 to 258 s each on 16 vCPUs (AMD EPYC, Intel Xeon).", "melt and quench of the insulator on the channel with PET-MAD, 10 runs (244 atoms): 1,155 to 2,596 s each on 16 vCPUs (AMD EPYC).", "r²SCAN relaxation of the stack in our DFT code, 10 runs (244 atoms): 117 to 360 s each on 16 vCPUs (AMD EPYC, Intel Xeon)."]}